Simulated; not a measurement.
{"formula": "Mg2CoZn", "space_group": "Imm2", "property": "plasma frequency and Fermi velocity", "method": {"name": "r²SCAN", "program": "The DFT code and BoltzTraP2 26.3.1", "known_error": "In our tests on 28 metals, its plasma frequencies missed the measured ones by 13% in the median and were mostly too high, most of all in the magnets Fe and FeSn, at 1.7 and 2.6 times the measured."}, "notes": ["BoltzTraP2 interpolated the bands from 3614 irreducible k-points. The sums over the Fermi surface are at 300 K, without spin–orbit coupling, averaged over magnetic domains. The plasma frequency is Drude's, unscreened. All electrons are taken to have one mean free path λ, which isn't calculated. Correlations that make electrons heavier are left out.", "These are the figures of the magnetic order that is given, and can change much with that order.", "The remaining notes are on the crystal's structure and ground state.", "r²SCAN puts the magnetic metals Cr, Fe and Co too low in energy beside many of their compounds, so one that has been made can seem unstable, most of all where that element is among its competing phases.", "r²SCAN can give a metal moments that are too large, or that the real one lacks, and can choose the wrong order."], "values": {"plasma_frequency_eV": 3.23, "rms_fermi_velocity_1e5_m_per_s": 4.66, "resistivity_times_mean_free_path_1e-16_ohm_m2": 24.2, "lowest_plasma_frequency_eV": 3.04, "highest_plasma_frequency_eV": 3.51, "resistivity_times_mean_free_path_along_best_axis_1e-16_ohm_m2": 22.4, "resistivity_times_mean_free_path_along_worst_axis_1e-16_ohm_m2": 26.5}, "structure": {"cell": {"a": 3.179, "b": 4.445, "c": 9.065}, "sites": [["Mg", "2a", 0, 0, 0], ["Mg", "2b", 0, 0.5, 0.2175], ["Co", "2a", 0, 0, 0.4738], ["Zn", "2b", 0, 0.5, 0.7658]], "relaxed_in": "r²SCAN", "starting_structure": "a calculated one from the Alexandria database"}, "ground_state": {"method": "r²SCAN", "program": "dft", "energy_above_hull_meV_per_atom": 95, "magnetic_order": "antiferromagnetic"}, "notes_on_the_results": {"notes": ["The plasma frequency is 3.51 eV along b, 3.13 along c and 3.04 along a, with a root mean square of 3.23. On their own k-mesh, these sums have 0.30 states per eV and atom at the Fermi level.", "The resistivity times λ is 22.4 × 10⁻¹⁶ Ω m² along b, 24.0 along c and 26.5 along a, with a harmonic mean of 24.2."]}, "run_times": {"this_property": ["r²SCAN single point with band energies, 11 runs (8 atoms, 800 k-points, spin-polarised): from 27 s (bands at 165 k-points) to 55 s (bands at 903 k-points) on 16 vCPUs (AMD EPYC), summing to 7.3 min.", "BoltzTraP2, band interpolation and Boltzmann transport, 3 runs (8 atoms): from 9 s (8 bands, 165 irreducible k-points) to 15 s (10 bands, 1,241 irreducible k-points) on 4 vCPUs (AMD EPYC), summing to 33 s.", "BoltzTraP2, band interpolation and Boltzmann transport (8 atoms, 10 bands, 3,614 irreducible k-points): 55 s on 32 vCPUs (AMD EPYC).", "Together these used 2.5 vCPU-hours."]}}